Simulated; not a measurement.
{"formula": "Ti5Ru6As", "space_group": "Immm", "property": "electric field gradients and quadrupole couplings", "method": {"name": "r²SCAN", "program": "dft", "known_error": "In our tests on 74 crystals, 83 quadrupole couplings of various elements lay typically 10% from the measured ones, and within 25% four times in five, though small ones can be far off."}, "notes": ["The gradients are for atoms at rest. Vzz is the tensor's principal value of largest size. A coupling is the size of eQVzz/h, for the isotope's tabulated quadrupole moment Q (Stone, IAEA, INDC(NDS)-0833, 2021). A site's number counts its element's sites in the structure's order."], "values": {"sites": {"Ti1": {"Vzz_1e21_V_per_m2": 5.68, "asymmetry": 0.27, "isotope": "49Ti", "quadrupole_coupling_size_MHz": 33.9, "highest_NQR_line_MHz": 7.22}, "Ti2": {"Vzz_1e21_V_per_m2": -2.78, "asymmetry": 0.22, "isotope": "49Ti", "quadrupole_coupling_size_MHz": 16.6, "highest_NQR_line_MHz": 3.54}, "Ti3": {"Vzz_1e21_V_per_m2": 0.18, "asymmetry": 0.51, "isotope": "49Ti", "quadrupole_coupling_size_MHz": 1.05, "highest_NQR_line_MHz": 0.22}, "Ru1": {"Vzz_1e21_V_per_m2": -2.07, "asymmetry": 0.21, "isotope": "101Ru", "quadrupole_coupling_size_MHz": 23.1, "highest_NQR_line_MHz": 6.86}, "Ru2": {"Vzz_1e21_V_per_m2": 1.14, "asymmetry": 0.74, "isotope": "101Ru", "quadrupole_coupling_size_MHz": 12.6, "highest_NQR_line_MHz": 3.49}, "As": {"Vzz_1e21_V_per_m2": 1.6, "asymmetry": 0.47, "Vzz_axis": "along b", "isotope": "75As", "quadrupole_coupling_size_MHz": 12.1, "highest_NQR_line_MHz": 6.25}}}, "structure": {"cell": {"a": 4.311, "b": 6.099, "c": 12.963}, "sites": [["Ti", "2a", 0, 0, 0], ["Ti", "4i", 0, 0, 0.3341], ["Ti", "4j", 0.5, 0, 0.1676], ["Ru", "4h", 0, 0.2489, 0.5], ["Ru", "8l", 0, 0.251, 0.1658], ["As", "2d", 0.5, 0, 0.5]], "relaxed_in": "r²SCAN", "starting_structure": "a guess, made by putting other elements into another crystal's structure, and relaxing or resizing it with learned potentials"}, "ground_state": {"method": "r²SCAN", "program": "dft", "energy_above_hull_meV_per_atom": 17, "magnetic_order": "none"}, "notes_on_the_results": {"notes": ["By Löwdin's projections, As's p orbital along the axis of Vzz holds 1.17 electrons, and the two across it 1.21 each on average. These counts move charge from anions to cations, so they compare only between sites with like neighbours, and to about 0.03 electron. In our tests an imbalance of under 0.2 electron followed the gradient poorly.", "At Ti1, Ti2, Ti3, Ru1 and Ru2, a coarser mesh of k-points may change the gradient by up to a quarter, or by 0.04 × 10²¹ V/m² where it is small."]}, "run_times": {"this_property": ["r²SCAN single point with electric field gradients, 2 runs (12 atoms): 13 s (540 k-points) and 15 s (1,125 k-points) on 16 vCPUs (AMD EPYC).", "r²SCAN single point (12 atoms, 540 k-points): 14 s on 16 vCPUs (AMD EPYC).", "Together these used 11 vCPU-minutes."]}}